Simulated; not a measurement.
{"formula": "ZnInGa6", "space_group": "P4/mmm", "property": "plasma frequency and Fermi velocity", "method": {"name": "r²SCAN", "program": "The DFT code and BoltzTraP2 26.3.1", "known_error": "In our tests on 28 metals, its plasma frequencies missed the measured ones by 13% in the median and were mostly too high, most of all in the magnets Fe and FeSn, at 1.7 and 2.6 times the measured."}, "notes": ["BoltzTraP2 interpolated the bands from 2176 irreducible k-points. The sums over the Fermi surface are at 300 K, without spin–orbit coupling. The plasma frequency is Drude's, unscreened. All electrons are taken to have one mean free path λ, which isn't calculated. Correlations that make electrons heavier are left out."], "values": {"plasma_frequency_eV": 10.11, "rms_fermi_velocity_1e5_m_per_s": 14.1, "resistivity_times_mean_free_path_1e-16_ohm_m2": 7.25, "lowest_plasma_frequency_eV": 9.63, "highest_plasma_frequency_eV": 10.34, "resistivity_times_mean_free_path_along_best_axis_1e-16_ohm_m2": 6.91, "resistivity_times_mean_free_path_along_worst_axis_1e-16_ohm_m2": 8.02}, "structure": {"cell": {"a": 4.238, "c": 8.249}, "sites": [["Zn", "1a", 0, 0, 0], ["In", "1b", 0, 0, 0.5], ["Ga", "1c", 0.5, 0.5, 0], ["Ga", "1d", 0.5, 0.5, 0.5], ["Ga", "4i", 0, 0.5, 0.2302]], "relaxed_in": "r²SCAN", "starting_structure": "a calculated one from the Alexandria database"}, "ground_state": {"method": "r²SCAN", "program": "dft", "energy_above_hull_meV_per_atom": 137, "magnetic_order": "none"}, "notes_on_the_results": {"notes": ["The plasma frequency is 10.34 eV in the ab plane and 9.63 along c, with a root mean square of 10.11. On their own k-mesh, these sums have 0.37 states per eV and atom at the Fermi level.", "The resistivity times λ is 6.91 × 10⁻¹⁶ Ω m² in the ab plane and 8.02 along c, with a harmonic mean of 7.25."]}, "run_times": {"this_property": ["r²SCAN single point with band energies, 2 runs (8 atoms, 294 k-points): 12 s (bands at 60 k-points) and 14 s (bands at 140 k-points) on 4 vCPUs (AMD EPYC).", "r²SCAN single point with band energies, 8 runs (8 atoms, 294 k-points): from 10 s (bands at 354 k-points) to 22 s (bands at 320 k-points) on 16 vCPUs, summing to 2.0 min.", "BoltzTraP2, band interpolation and Boltzmann transport, 5 runs (8 atoms, 8 bands): from 18 s (354 irreducible k-points) to 64 s (2,176 irreducible k-points) on 4 vCPUs (AMD EPYC), summing to 2.5 min.", "Together these used 44 vCPU-minutes."]}}